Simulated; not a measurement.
{"formula": "Ca2Pd(PO4)2", "space_group": "C2/m", "property": "dielectric response", "method": {"name": "r²SCAN perturbation theory, at 0 K", "program": "dft", "known_error": "In our tests against measurements, in r²SCAN, electronic permittivities under 5, in transition metals' compounds, were typically 10% off (4 crystals), and static ones under 20 were 4% off (85, mostly measured at room temperature)."}, "notes": ["The indices and the reflectance, at normal incidence, hold well below the gap and above the vibrations, and the polarisability is by Clausius and Mossotti's relation. A single permittivity is a mean over directions, and the single index and the reflectance follow from the mean electronic permittivity. The principal indices are listed lowest first, and the birefringence is their spread.", "Tensors have x along a and y in the plane of a and b, and a Born tensor is that of the atom at its site's listed position, with a row for each direction of the field. An element's sites are numbered in the structure's order.", "The listed frequencies are harmonic, at Γ and transverse, with each degenerate set given once. Stability away from Γ wasn't calculated.", "The remaining notes are on the crystal's structure and ground state.", "In our tests on compounds of Rh, Ir, Pd, Pt or Au with oxygen or a halogen, the gap in r²SCAN was typically 30 to 50% narrower than HSE06's, which may itself be too wide."], "structure": {"cell": {"a": 11.203, "b": 5.095, "c": 6.298, "beta": 107.99}, "sites": [["Ca", "4i", 0.3349, 0, 0.2786], ["Pd", "2a", 0, 0, 0], ["P", "4i", 0.3465, 0, 0.7756], ["O", "4i", 0.2147, 0, 0.6108], ["O", "4i", 0.4478, 0, 0.6629], ["O", "8j", 0.1425, 0.258, 0.0656]], "relaxed_in": "r²SCAN", "starting_structure": "a calculated one, made by putting other elements into a structure from the Materials Project or the Crystallography Open Database and relaxing it with the learned potential PET-OMat"}, "values": {"static_permittivity": 13.6, "electronic_permittivity": 3.13, "ionic_permittivity": 10.4, "refractive_index": 1.77, "principal_refractive_indices": [1.665, 1.804, 1.836], "birefringence": 0.171, "reflectance_below_the_gap": 0.077, "electronic_polarisability_Å3_per_formula_unit": 16.9, "static_permittivity_tensor": [[7.0, 0, -1.12], [0, 25.8, 0], [-1.12, 0, 7.86]], "electronic_permittivity_tensor": [[3.11, 0, 0.22], [0, 3.37, 0], [0.22, 0, 2.91]], "born_charges_e": [{"site": "Ca", "mean": 2.5, "tensor": [[2.69, 0, -0.12], [0, 2.17, 0], [-0.11, 0, 2.63]]}, {"site": "Pd", "mean": 1.68, "tensor": [[1.87, 0, 0.61], [0, 2.61, 0], [0.87, 0, 0.56]]}, {"site": "P", "mean": 3.43, "tensor": [[2.63, 0, 0.59], [0, 4.27, 0], [-0.22, 0, 3.41]]}, {"site": "O1", "mean": -1.66, "tensor": [[-1.58, 0, -0.54], [0, -1.65, 0], [-0.28, 0, -1.76]]}, {"site": "O2", "mean": -1.65, "tensor": [[-2.04, 0, 0.17], [0, -1.15, 0], [0.37, 0, -1.77]]}, {"site": "O3", "mean": -1.73, "tensor": [[-1.32, -0.39, -0.2], [-0.37, -2.48, -0.73], [-0.1, -0.57, -1.4]]}], "infrared_active_frequencies_cm-1": [66, 129, 150, 164, 210, 217, 266, 321, 353, 462, 481, 544, 557, 648, 908, 937, 1043, 1126], "permittivity_that_each_adds": [6.63, 0.44, 0.41, 0.01, 0.96, 0.16, 0.6, 0.22, 0.07, 0.02, 0.13, 0.16, 0.04, 0.05, 0.3, 0.04, 0.11, 0.09], "other_optical_frequencies_cm-1": [57, 111, 141, 164, 174, 226, 255, 266, 328, 412, 494, 556, 581, 649, 928, 949, 1088, 1144], "highest_polar_longitudinal_frequency_cm-1": 1180}, "ground_state": {"method": "r²SCAN", "program": "dft", "energy_above_hull_meV_per_atom": 37, "magnetic_order": "none"}, "notes_on_the_results": {"notes": ["Of the 10.4 that the ions add to the mean permittivity, 6.63 comes from the vibration at 66 cm⁻¹ (kinetic energy 48% Ca and 46% O) and 0.96 from that at 210 cm⁻¹ (69% Ca, 15% Pd and 14% O). The polar vibrations' mean frequency, weighted by what each adds and taken over inverse squares, is 80 cm⁻¹.", "The lowest optical vibration's kinetic energy is 59% Ca and 40% O, and the highest one's 58% O and 42% P.", "The structure's symmetry forbids piezoelectricity."]}, "run_times": {"this_property": ["r²SCAN DFPT Γ-point phonons, permittivity and Born charges with their ground state (13 atoms, 96 k-points, further k-points of its own for the field's response): 40 s on 16 vCPUs (AMD EPYC)."]}}